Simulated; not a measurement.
{"formula": "La3Co2(CN)2N", "space_group": "I4/mmm", "property": "electric field gradients and quadrupole couplings", "method": {"name": "r²SCAN", "program": "dft", "known_error": "In our tests on 74 crystals, 83 quadrupole couplings of various elements lay typically 10% from the measured ones, and within 25% four times in five, though small ones can be far off."}, "notes": ["The gradients are for atoms at rest. Vzz is the tensor's principal value of largest size. A coupling is the size of eQVzz/h, for the isotope's tabulated quadrupole moment Q (Stone, IAEA, INDC(NDS)-0833, 2021). A site's number counts its element's sites in the structure's order.", "The remaining notes are on the crystal's structure and ground state.", "r²SCAN puts the magnetic metals Cr, Fe and Co too low in energy beside many of their compounds, so this crystal's energy above the hull may be too high."], "values": {"sites": {"La1": {"Vzz_1e21_V_per_m2": 15.3, "asymmetry": 0.0, "isotope": "139La", "quadrupole_coupling_size_MHz": 76.0, "highest_NQR_line_MHz": 16.3}, "La2": {"Vzz_1e21_V_per_m2": -1.33, "asymmetry": 0.0, "isotope": "139La", "quadrupole_coupling_size_MHz": 6.62, "highest_NQR_line_MHz": 1.42}, "Co": {"Vzz_1e21_V_per_m2": -2.9, "asymmetry": 0.0, "Vzz_axis": "along c", "isotope": "59Co", "quadrupole_coupling_size_MHz": 29.5, "highest_NQR_line_MHz": 6.32}, "C": {"Vzz_1e21_V_per_m2": -1.06, "asymmetry": 0.0}, "N1": {"Vzz_1e21_V_per_m2": 2.2, "asymmetry": 0.0, "isotope": "14N", "quadrupole_coupling_size_MHz": 1.09, "highest_NQR_line_MHz": 0.816}, "N2": {"Vzz_1e21_V_per_m2": 2.29, "asymmetry": 0.0, "isotope": "14N", "quadrupole_coupling_size_MHz": 1.13, "highest_NQR_line_MHz": 0.85}}}, "structure": {"cell": {"a": 3.647, "c": 20.208}, "sites": [["La", "2a", 0, 0, 0], ["La", "4e", 0, 0, 0.3678], ["Co", "4d", 0, 0.5, 0.25], ["C", "4e", 0, 0, 0.1968], ["N", "2b", 0, 0, 0.5], ["N", "4e", 0, 0, 0.1277]], "relaxed_in": "r²SCAN", "starting_structure": "a calculated one from the Open Quantum Materials Database"}, "ground_state": {"method": "r²SCAN", "program": "dft", "energy_above_hull_meV_per_atom": 135, "magnetic_order": "none"}, "notes_on_the_results": {"notes": ["By Löwdin's projections, Co's d orbitals hold 7.84 electrons, and dxy + dx²−y² − (dxz + dyz)/2 − dz² is −0.24, with z along the axis of Vzz. These counts move charge from anions to cations, so they compare only between sites with like neighbours, and to about 0.03 electron. A positive imbalance makes Vzz more positive, but uneven p orbitals, which aren't counted, often outweigh it.", "At La1, La2, C, N1 and N2, a coarser mesh of k-points may change the gradient by up to a quarter, or by 0.04 × 10²¹ V/m² where it is small."]}, "run_times": {"this_property": ["r²SCAN single point with electric field gradients, 2 runs (10 atoms): 12 s (1,600 k-points) and 18 s (3,125 k-points) on 16 vCPUs (AMD EPYC).", "r²SCAN single point (10 atoms, 675 k-points): 22 s on 4 vCPUs (AMD EPYC).", "Together these used 9.5 vCPU-minutes."]}}